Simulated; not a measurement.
{"formula": "BaB6", "space_group": "Pm-3m", "property": "relaxed structure and ground state", "method": {"name": "PBEsol", "program": "VASP 6.6.1", "in_general": "The crystal is relaxed with density functional theory in VASP, a plane-wave PAW code, using PBEsol, a GGA functional, with spin. DFT starts from a learned potential's guess (PET-MAD or PET-OMat) where that lies near the starting structure, and from the starting structure too where the guess goes far. A few collinear magnetic orders are tried wherever a moment survives, and the relaxation keeps the starting symmetry unless such an order lowers it. All this is at 0 K, for perfectly ordered crystals, without zero-point energy, spin–orbit coupling, a Hubbard U or long-range dispersion forces. VASP gives the energies, forces and stresses, and our own optimiser moves the atoms and the cell, with the stress corrected for the finite cutoff."}, "values": {"volume_Å3_per_atom": 10.89, "density_g_per_cm3": 4.4, "formation_energy_eV_per_atom": -0.441, "band_gap_eV": 0.0, "magnetic_order": "none"}, "structure": {"cell": {"a": 4.241}, "sites": [["Ba", "1a", 0, 0, 0], ["B", "6f", 0.2045, 0.5, 0.5]], "relaxed_in": "PBEsol", "starting_structure": "a measured one from the Crystallography Open Database", "before_relaxation": {"space_group": "Pm-3m", "cell": {"a": 4.268}, "sites": [["Ba", "1a", 0, 0, 0], ["B", "6f", 0.207, 0.5, 0.5]]}}, "measured": ["Measured at an unlisted temperature: a = 4.268 Å (Comptes Rendus Hebdomadaires des Seances de l'Academie des Sciences 234, 2621, 1952; COD 1009052). The relaxed volume is 1.9% smaller. In the measured cell, the relaxed fractional coordinates put every atom within 0.02 Å of its measured place."], "notes_on_the_results": {"notes": ["Relaxed BaB₆: space group Pm-3m, 7 atoms in the primitive cell, 10.89 Å³ per atom, 4.40 g/cm³", "Neighbours: Ba has 24 B at 3.12 Å. B has 5 B (1 at 1.73 and 4 at 1.77 Å) and 4 Ba at 3.12 Å.", "Formation energy: −0.441 eV per atom, from bcc Ba (space group Im-3m) and α-rhombohedral B (space group R-3m).", "Magnetism: no moments survive from a start with parallel spins.", "Band gap (PBEsol): none, as the valence and conduction bands overlap, by at least 0.07 eV. The density of states at the Fermi level, averaged over about 0.1 eV, is 0.04 per eV per atom."]}, "run_times": {"this_calculation": ["VASP, PBEsol single point, 2 runs (7 atoms): 11 s (256 k-points) and 13 s (54 k-points, spin-polarised, light settings) on 16 vCPUs (AMD EPYC).", "The learned potential PET-OMat, finite-difference Hessian to precondition DFT's relaxation, 2 runs (7 atoms): 9 s each on 4 vCPUs.", "VASP, PBEsol relaxation, 2 runs (7 atoms): 18 s (128 k-points, 4 steps) and 26 s (256 k-points, 3 steps) on 16 vCPUs.", "VASP, PBEsol single point with band energies (7 atoms, 256 k-points, bands at 309 k-points): 31 s on 16 vCPUs (AMD EPYC).", "Together these used 28 vCPU-minutes."]}}